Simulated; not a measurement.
{"formula": "Sc2GaB2", "space_group": "Cmmm", "property": "electric field gradients and quadrupole couplings", "method": {"name": "r²SCAN", "program": "dft", "known_error": "In our tests on 74 crystals, 83 quadrupole couplings of various elements lay typically 10% from the measured ones, and within 25% four times in five, though small ones can be far off."}, "notes": ["The gradients are for atoms at rest. Vzz is the tensor's principal value of largest size. A coupling is the size of eQVzz/h, for the isotope's tabulated quadrupole moment Q (Stone, IAEA, INDC(NDS)-0833, 2021)."], "caution": "Some of these results are doubtful; see the notes after them.", "structure": {"cell": {"a": 3.161, "b": 11.664, "c": 3.604}, "sites": [["Sc", "4i", 0, 0.1379, 0], ["Ga", "2c", 0.5, 0, 0.5], ["B", "4j", 0, 0.2834, 0.5]], "relaxed_in": "r²SCAN", "starting_structure": "a calculated one from the Open Quantum Materials Database"}, "values": {"sites": {"Sc": {"Vzz_1e21_V_per_m2": -1.34, "asymmetry": 0.11, "isotope": "45Sc", "quadrupole_coupling_size_MHz": 7.15, "highest_NQR_line_MHz": 1.53}, "Ga": {"Vzz_1e21_V_per_m2": -2.45, "asymmetry": 0.22, "Vzz_axis": "along c", "isotope": "69Ga", "quadrupole_coupling_size_MHz": 10.1, "highest_NQR_line_MHz": 5.1}, "B": {"Vzz_1e21_V_per_m2": 0.92, "asymmetry": 0.48, "isotope": "11B", "quadrupole_coupling_size_MHz": 0.904, "highest_NQR_line_MHz": 0.469}}}, "ground_state": {"method": "r²SCAN", "program": "dft", "energy_above_hull_meV_per_atom": 85, "magnetic_order": "none"}, "notes_on_the_results": {"notes": ["By Löwdin's projections, Ga's p orbital along the axis of Vzz holds 0.90 electrons, and the two across it 0.76 each on average. These counts move charge from anions to cations, so they compare only between sites with like neighbours, and to about 0.03 electron. In our tests an imbalance of under 0.2 electron followed the gradient poorly.", "At Sc and B, a coarser mesh of k-points may change the gradient by up to a quarter, or by 0.04 × 10²¹ V/m² where it is small."]}, "run_times": {"this_property": ["r²SCAN single point with electric field gradients (5 atoms, 5,832 k-points): 12 s on 16 vCPUs (AMD EPYC).", "r²SCAN single point with electric field gradients (5 atoms, 2,880 k-points): 18 s on 4 vCPUs (AMD EPYC).", "r²SCAN single point (5 atoms, 1,512 k-points): 11 s on 4 vCPUs (AMD EPYC).", "Together these used 5.1 vCPU-minutes."]}}